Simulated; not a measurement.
{"formula": "LuGdO3", "space_group": "Ia-3", "property": "random alloy", "of": {"alloy": "(Lu1-xGdx)2O3", "x": 0.5}, "method": {"name": "r²SCAN on a special quasirandom cell of 40 atoms, at 0 K and without the entropy of mixing; the gap is HSE06's without spin–orbit coupling, from that cell's highest filled level to its lowest empty one", "program": "The DFT code, and icet 4.0 for the arrangement"}, "notes": ["The gap is that of one small arrangement, whose outermost levels may lie on a few atoms, so it can differ in a larger cell.", "r²SCAN can choose the wrong magnetic order for an end member, or give one to a crystal that really has none.", "The distances are means over each shared site's 6 nearest atoms.", "Lu is spread evenly over 2 kinds of site, though real atoms may prefer one.", "The formation energy is relative to ferromagnetic hcp Gd, hcp Lu (ferromagnetic in r²SCAN, unlike the real metal; the moments lower it by about 25 meV per atom) and O₂ molecules."], "values": {"band_gap_eV": 5.18, "mixing_energy_meV_per_atom": 9.1, "interaction_parameter_eV_per_shared_site": 0.091, "formation_energy_eV_per_atom": -3.782, "net_spin_moment_μB_per_atom": 0.0, "mean_sizes_of_spin_moments_in_atomic_spheres_μB": {"Gd": 6.84}, "density_g_per_cm3": 8.53, "volume_Å3_per_atom": 14.8, "volume_above_vegards_law_percent": 0.0, "mean_nearest_neighbour_distances_Å": {"Lu–O": 2.25, "Gd–O": 2.31}}, "structure": {"cell": {"a": 10.578}, "sites": [[{"Lu": 0.5, "Gd": 0.5}, "8a", 0, 0, 0], [{"Lu": 0.5, "Gd": 0.5}, "24d", 0.2821, 0, 0.25], ["O", "48e", 0.0985, 0.1413, 0.6295]], "relaxed_in": "r²SCAN", "starting_structure": "one between the relaxed Lu2O3 and Gd2O3, both begun in the structure of Lu2O3, which is a calculated one from the Materials Project"}, "ground_state": {"method": "r²SCAN", "program": "dft", "energy_above_hull_meV_per_atom": 9}, "notes_on_the_results": {"notes": ["The cell's spins were started in the ferrimagnetic order that was found for Gd2O3. No other start was tried, so a lower state may exist, and a real alloy's spins may be disordered. The mixing energy is taken from each end member's own lowest state, which for Lu2O3 has no moments.", "The structure is the supercell's average, in Lu2O3's symmetry, and the atoms lie up to 0.10 Å from its sites. A learned potential took the relaxation's first steps, and DFT finished it.", "Another structure of this formula, one built by analogy with a form of GdErO₃, in space group C2, lies 2 meV per atom above the crystal, which counts as a tie, and has nearly the same volume."], "on_the_method": {"known_error": "In our tests on crystals other than halides to which it gave 4 to 6 eV, HSE06 missed 14 measured band gaps by 0.4 eV on average, nearly always too narrow, and 28 edges of absorption by as much, either way."}}, "run_times": {"this_property": ["The learned potential PET-MAD, first guess at the structure, which DFT may not use (40 atoms): 12 s on 4 vCPUs (Intel Xeon).", "r²SCAN single point, 2 runs (40 atoms, spin-polarised): 59 s (16 k-points, light settings) and 63 s (3×3×3 k-mesh) on 4 vCPUs (AMD EPYC).", "r²SCAN single point, 60 runs: from 15 s (40 atoms, 5×5×5 k-mesh) to 7.3 min (40 atoms, 4×4×4 k-mesh, spin-polarised) on 16 vCPUs, summing to 1.9 h.", "r²SCAN relaxation, 3 runs (40 atoms, 3×3×3 k-mesh): from 47 s (5 steps) to 6.0 min (spin-polarised, 5 steps) on 16 vCPUs (AMD EPYC), summing to 9.0 min.", "r²SCAN single point with band energies, 5 runs (40 atoms): from 21 s (3×3×3 k-mesh, bands at 25 k-points) to 15 min (4×4×4 k-mesh, bands at 80 k-points, spin-polarised) on 16 vCPUs, summing to 31 min.", "r²SCAN single point with band energies (40 atoms, 3×3×3 k-mesh, bands at 2 k-points): 42 s on 4 vCPUs (Intel Xeon).", "The learned potential PET-OMat, first guess at the structure, which DFT may not use (40 atoms): 8 s on 4 vCPUs (Intel Xeon).", "The learned potential PET-OMat, relaxations of the shaken end members, with the choice of their supercell (40 atoms): 16 s on 4 vCPUs (Intel Xeon).", "icet and the learned potential PET-OMat, search for a special quasirandom structure, and its relaxation to start DFT from (40 atoms): 26 s on 4 vCPUs (Intel Xeon).", "HSE06 single point (40 atoms, 2×2×2 k-mesh, spin-polarised): 6.0 min on 32 vCPUs (AMD EPYC).", "Together these used 44 vCPU-hours.", "Its runs, timed or not, include those on its pure end members."]}}